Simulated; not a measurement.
{"formula": "MgSeO4", "space_group": "Cmcm", "property": "vacancy", "of": {"defect": "Se vacancy", "charge": 0}, "method": {"name": "r²SCAN supercell, relaxed in a fixed cell", "program": "dft", "known_error": "In 25 pure metals the vacancy's energy was 0.3 eV from the measured one on average and up to 1.1 eV off, and five vacancies other than O's in compounds with a gap were 0.2 to 1.1 eV too low; no alloy or metallic compound was checked, and of magnetic compounds only two oxides, whose O vacancies were 0.3 and 0.9 eV too high."}, "notes": ["It is in a supercell of 96 atoms that repeats every 10.9 Å.", "In the compound the chemical potential of Se is at most its element's, and wherever it is lower, the vacancy costs less by as much.", "Only the neutral defect was calculated, though in a crystal with a gap a charged one may cost less.", "The remaining notes are on the crystal's structure and ground state.", "The gap in r²SCAN is typically 20 to 30% too narrow, by our tests."], "caution": "Some of these results are doubtful; see the notes after them.", "structure": {"cell": {"a": 5.441, "b": 8.197, "c": 6.504}, "sites": [["Mg", "4a", 0, 0, 0], ["Se", "4c", 0, 0.3517, 0.25], ["O", "8f", 0, 0.2444, 0.0406], ["O", "8g", 0.2472, 0.4717, 0.25]], "relaxed_in": "r²SCAN", "starting_structure": "a calculated one from the Materials Project"}, "values": {"formation_energy_with_its_atom_put_in_its_element_eV": 6.44, "element_as": "trigonal Se (space group P3_121)", "change_of_net_moment_muB": 0.0}, "ground_state": {"method": "r²SCAN", "program": "dft", "energy_above_hull_meV_per_atom": 0, "magnetic_order": "none"}, "notes_on_the_results": {"notes": ["Those differ slightly, which adds to the error of any difference between the runs, and can by itself fail a check.", "With no atom moved, it would take 16.72 eV in a run without spin, and perhaps far less with spin.", "Relaxing moves the nearest atoms: 4 O by between 0.95 Å inwards and 0.14 Å outwards. That counts only the distance from the site, and the whole move is up to 1.40 Å. The distances that shorten by 0.4 Å or more, to under 3.6 Å, are 3 O–O from 2.69 to 1.42 Å, 2 Mg–O from 3.44 to 2.77 Å, 2 Mg–O from 4.55 to 3.10 Å and 2 O–O from 4.24 to 3.15 Å.", "The crystal's gap in r²SCAN is 4.03 eV, and the vacancy leaves 2.0 electrons in it, about 0.4 eV above the valence band, and 4.0 electrons in it, about 1.7 eV above the valence band.", "A learned potential (PET-OMat) gave DFT its first guess. It also pushed the atoms around this vacancy to look for other minima, and the lowest that it reached in that way led DFT to a higher form. Seven further starting structures for DFT had a new bond or two between the vacancy's anions, or one anion moved into the empty site. One of the first kind gave the lowest form. Also relaxed: the same site from a pushed guess, 0.57 eV higher (its largest move is O's 1.60 Å, its shortest new contact is O–O at 1.33 Å and its highest filled level lies about 3.0 eV above the valence band); the same site from a starting structure with an anion in the empty site, 0.99 eV higher (its largest move is O's 1.70 Å, its shortest new contact is O–O at 1.31 Å and its highest filled level lies about 0.7 eV above the valence band); the same site from a starting structure with bonded anions, 1.05 eV higher (its largest move is O's 0.80 Å, its shortest new contact is O–O at 1.33 Å and its highest filled level lies about 2.8 eV above the valence band); the same site from a starting structure with an anion in the empty site, 1.11 eV higher; the same site from the undistorted crystal, 1.23 eV higher; the same site from a starting structure with bonded anions, 1.67 eV higher."]}, "run_times": {"this_property": ["The learned potential PET-OMat, relaxations of a supercell with a vacancy (95 atoms, 1 defect position): 2.5 min on 16 vCPUs (AMD EPYC).", "r²SCAN relaxation in a fixed cell, 17 runs (8 k-points): from 40 s (95 atoms, spin-polarised, 5 steps) to 2.0 min (95 atoms, spin-polarised, 8 steps) on 16 vCPUs (AMD EPYC), summing to 19 min.", "r²SCAN single point, 21 runs (95 atoms): from 21 s (8 k-points) to 3.2 min (8 k-points, spin-polarised) on 16 vCPUs (AMD EPYC), summing to 19 min.", "r²SCAN single point, 2 runs (12 atoms): 7 s (64 k-points) and 11 s (128 k-points) on 4 vCPUs (AMD EPYC).", "r²SCAN single point, 6 runs (95 atoms, 8 k-points, spin-polarised): 2.9 to 7.7 min each on 16 vCPUs (AMD EPYC), summing to 33 min.", "Together these used 20 vCPU-hours.", "Its runs, timed or not, include those on the perfect crystal, but not any shared ones behind its element's energy."]}}